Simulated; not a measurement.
{"formula": "CoCrWO6", "space_group": "P4_2nm", "property": "effective masses", "method": {"name": "r²SCAN+U without spin–orbit coupling or phonons, as the bare bands' conductivity masses, averaged over each edge's carriers at 300 K", "program": "The DFT code and BoltzTraP2 26.3.1"}, "notes": ["A carrier's mass is the harmonic mean over directions.", "The distance to the next band is the least at one k-point, among the states within 0.1 eV of the edge.", "The masses are averaged over magnetic domains.", "The moments are held in their order, which a real crystal may have lost at 300 K. Another order, even of nearly the same energy, can halve or double a heavy mass.", "These masses can depend strongly on the U, and with the same U two codes differed by a quarter in one of our tests. Real carriers in such a crystal may hop as small polarons, which are left out.", "The remaining notes are on the crystal's structure and ground state.", "In our tests on oxides, the gap in r²SCAN with a U missed measured ones by 0.5 eV on average, and was about as often too wide as too narrow.", "r²SCAN+U can choose the wrong magnetic order, or give one to a crystal that really has none."], "caution": "Some of these results are doubtful; see the notes after them.", "values": {"electron_mass_mₑ": 1.1, "electron_masses_by_direction_mₑ": {"in the ab plane": 1.1, "along c": 1.3}, "electron_density_of_states_mass_mₑ": 1.3, "effective_density_of_conduction_states_at_300_K_per_cm3": 3.7e+19, "conduction_bottom_at": "Γ", "distance_to_the_next_conduction_band_of_its_spin_eV": 0.42, "hole_mass_mₑ": 4.9, "hole_masses_by_direction_mₑ": {"in the ab plane": 3.4, "along c": 38}, "hole_density_of_states_mass_mₑ": 5.6, "effective_density_of_valence_states_at_300_K_per_cm3": 3.3e+20, "valence_top_at": "A", "distance_to_the_next_valence_band_of_its_spin_eV": 0.42}, "structure": {"cell": {"a": 4.535, "c": 8.787}, "sites": [["Co", "2a", 0, 0, 0], ["Cr", "2a", 0, 0, 0.3312], ["W", "2a", 0, 0, 0.6637], ["O", "4c", 0.1922, 0.1922, 0.8307], ["O", "4c", 0.1971, 0.1971, 0.1628], ["O", "4c", 0.2006, 0.2006, 0.5061]], "relaxed_in": "r²SCAN+U (U = 2.3 eV on Co, 1 eV on Cr and 3 eV on W)", "starting_structure": "a calculated one from the Alexandria database"}, "ground_state": {"method": "r²SCAN+U", "program": "dft", "energy_above_hull_meV_per_atom": 50, "magnetic_order": "antiferromagnetic"}, "notes_on_the_results": {"notes": ["The gap of these bands, 1.20 eV, is well under HSE06's, 2.17, but HSE06 can overstate the gaps of such compounds, so either may be the nearer."], "on_the_method": {"known_error": "We have no test on magnets or on bands as narrow as its holes', whose masses depend strongly on the functional and the U, and whose real carriers often hop as small polarons."}}, "run_times": {"this_property": ["r²SCAN+U single point with band energies, 5 runs (18 atoms, 192 k-points, spin-polarised): from 37 s (bands at 100 k-points) to 87 s (bands at 320 k-points) on 16 vCPUs (AMD EPYC), summing to 5.8 min.", "BoltzTraP2, band interpolation and Boltzmann transport (18 atoms, 8 bands, 614 irreducible k-points): 9 s on 4 vCPUs (AMD EPYC).", "Together these used 93 vCPU-minutes."]}}